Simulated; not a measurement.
{"material": "amorphous As₁₅Te₃₃S₂₆Se₂₆", "nominal_atomic_percent": {"As": 15.0, "S": 26.0, "Se": 26.0, "Te": 33.0}, "how_its_cells_were_made": "A learned potential (a NEP) cooled 6 melts of about 100 atoms (starting temperature 1200 K) at 0.7 K/ps, under 0.3 GPa, and another, PET-MAD, annealed them. VASP, in r²SCAN+rVV10 without spin, then relaxed each glass's atoms and volume at 0 K. The melts were cooled under a load, which was chosen to bring six trial glasses near their measured densities. So fast a quench leaves more disorder than a real glass has, and the composition may really crystallise or unmix.", "cell": "Number 5 of 6. One cell's values scatter about the glass's.", "atoms_in_the_cell": {"As": 14, "S": 26, "Se": 26, "Te": 33}, "structure": {"method": "A learned potential's quench, last relaxed in r²SCAN+rVV10 by our DFT code.", "cubic_cell_side_angstrom": 14.461, "positions_angstrom": {"As": [[12.87, 4.09, 8.12], [2.1, 9.59, 10.87], [7.54, 10.39, 6.14], [12.26, 7.0, 13.44], [2.82, 1.22, 11.13], [10.4, 4.56, 3.64], [13.4, 12.21, 1.48], [7.07, 3.27, 8.44], [9.04, 13.09, 10.14], [8.99, 6.52, 13.49], [12.65, 5.01, 1.01], [7.14, 4.77, 2.45], [6.55, 10.36, 10.37], [10.4, 2.05, 9.19]], "S": [[9.83, 10.29, 5.82], [4.97, 10.46, 2.01], [13.66, 3.67, 13.94], [10.64, 11.84, 6.85], [1.88, 8.76, 14.09], [11.16, 3.26, 6.94], [14.39, 6.3, 1.66], [3.21, 6.58, 1.82], [7.47, 11.89, 7.84], [1.37, 2.22, 9.7], [11.67, 10.9, 0.7], [2.77, 2.72, 12.88], [7.37, 4.17, 6.37], [8.07, 11.59, 11.53], [11.87, 5.9, 9.17], [10.74, 5.68, 12.31], [12.44, 12.34, 3.53], [5.94, 3.98, 0.67], [12.44, 2.7, 9.89], [3.07, 11.38, 9.84], [10.2, 8.08, 14.43], [10.21, 13.58, 12.11], [6.55, 8.92, 12.21], [8.93, 1.72, 4.25], [9.28, 4.42, 1.66], [2.51, 10.35, 13.01]], "Se": [[4.83, 11.92, 11.06], [5.85, 5.23, 9.14], [0.26, 9.96, 5.14], [12.42, 3.41, 2.89], [8.08, 7.58, 11.29], [9.06, 3.98, 9.67], [3.86, 7.97, 10.4], [13.65, 11.29, 10.01], [3.33, 4.53, 5.19], [0.5, 2.24, 6.26], [2.99, 3.51, 8.9], [1.75, 5.03, 1.24], [7.28, 0.33, 10.05], [7.02, 2.31, 5.14], [5.8, 1.84, 1.3], [5.37, 11.92, 3.62], [5.77, 4.8, 11.46], [13.3, 8.95, 12.38], [3.99, 1.63, 2.78], [14.01, 13.56, 4.52], [7.15, 8.3, 7.45], [3.85, 7.67, 0.05], [5.71, 11.35, 0.14], [12.01, 10.84, 13.0], [6.94, 7.1, 1.89], [3.66, 14.21, 7.86]], "Te": [[2.72, 7.7, 8.11], [8.56, 13.64, 1.09], [1.66, 10.46, 3.07], [2.29, 13.51, 0.14], [8.71, 11.36, 2.65], [12.59, 1.13, 5.79], [1.69, 1.36, 1.64], [10.56, 0.84, 1.88], [4.01, 9.71, 6.67], [1.49, 13.16, 6.92], [13.72, 13.42, 8.58], [12.81, 0.12, 0.43], [9.42, 7.23, 7.89], [14.25, 5.37, 12.23], [13.97, 7.18, 9.16], [10.19, 8.88, 9.94], [6.58, 0.56, 12.47], [4.51, 8.05, 4.57], [12.6, 6.87, 5.77], [8.01, 10.12, 0.28], [10.64, 1.45, 12.07], [3.21, 4.87, 11.93], [7.26, 14.01, 6.65], [3.84, 2.17, 6.8], [1.03, 14.08, 12.23], [0.78, 7.44, 5.13], [12.74, 9.59, 8.25], [2.9, 12.81, 3.65], [7.32, 7.58, 4.42], [9.87, 13.93, 5.42], [1.13, 3.81, 4.32], [11.16, 7.14, 3.44], [8.34, 2.52, 13.26]]}}, "density": {"method": "The volume that VASP's r²SCAN+rVV10 gave after the learned potential's quench.", "known_error": "It was about 4% under the measured density in 32 chalcogenide glasses and films.", "g_per_cm3": 4.47}, "thermal_conductivity": {"method": "Calculated by the harmonic theory of Allen and Feldman, in r²SCAN+rVV10 without spin, by our plane-wave PAW DFT code. That relaxed the cell's atoms again at its volume, to 0.003 eV/Å, and found its force constants by perturbation theory, at 300 eV and Γ. They were interpolated to 4×4×4 wavevectors. The long-ranged forces of the Born charges are left out in this cell, where the filled and empty levels at that k-point, which may be a defect's, lie within 0.5 eV, and the levels there are smeared by 0.05 eV. A mode's diffusivity sums its couplings to the others by the heat flux, and we gave that sum's delta function a Gaussian's standard deviation of 0.36 meV, which is four spacings of the lower half of the modes. The modes have Bose–Einstein statistics, and the structure is frozen at every temperature. Anharmonicity, the long free paths of sound waves, any electrons' heat and a film's interfaces are left out.", "known_error": "It usually reads low, and it failed its check on changes. For about 35 chalcogenide glasses and films at room temperature, it gave a median of about 0.75 of the measured value, and 0.6 to 1.15 for eight in ten. Most bulk selenides read about 0.7, as did Ge₂Sb₂Te₅, the best-measured film, while one laboratory's films and two Te-rich glasses mostly read high. It followed the changes among bulk Ge–Ga–Se glasses, but among like tellurides it did worse than assuming none. Other temperatures are unchecked, and many such glasses soften or crystallise below 600 K.", "at_300_k_w_per_m_k": 0.135, "along_x_y_and_z_at_300_k_w_per_m_k": [0.132, 0.136, 0.138], "by_temperature_w_per_m_k": {"100 K": 0.126, "150 K": 0.132, "200 K": 0.134, "250 K": 0.135, "300 K": 0.135, "400 K": 0.136, "500 K": 0.136, "600 K": 0.136}}, "run_times": ["r²SCAN+rVV10 relaxation, perturbation theory and Allen–Feldman sums in our DFT code (99 atoms): 1,018 s on 16 vCPUs (AMD EPYC)."]}